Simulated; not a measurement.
{"material": "amorphous Dy₀.₈Si₀.₂O₁.₆ on InP", "family": "amorphous insulators on silicon, germanium and other cubic channels", "design": {"channel": "InP", "host": "Dy", "guest": "Si", "share": 0.2, "nitrogen": 0}, "what": "one periodic stack of amorphous Dy₀.₈Si₀.₂O₁.₆ and InP(001), with two interfaces", "formula": "Dy44In48O100P40Si11", "method": "A stack is periodic, with two abrupt interfaces on InP(001), and has no native oxide, interlayer, hydrogen or fixed charge. Both of the channel's faces end in In. The insulator has just enough extra anions to take the electrons of the faces' cut bonds. The insulator was melted and quenched between the faces by the learned potential PET-MAD, with every mass set to 25 u, under restraints that keep the channel whole, its back bonds free of anions, the anions apart and the film unpolarised. Then r²SCAN relaxed it for up to about eight steps at one k-point, with the channel's inner planes held, and lined up the two sides by the potentials at their atoms. The insulator's edges are medians over 6 cells of the glass alone, which PET-MAD quenched and r²SCAN relaxed. They are from PBE0 with 1/ε∞ of exact exchange, in one snapshot of PET-MAD's zero-point and 300 K vibrations. The channel's edges are HSE06's at r²SCAN's lattice, with the valence edge raised as spin–orbit coupling raises r²SCAN's. The code is our DFT code, but for the channel's lattice and spin–orbit shift and the glass's ε∞, which are VASP's.", "check_against_measurements": {"summary": "This method failed its check, against internal photoemission from one group on 12 channels and photoemission from seven groups on silicon. Between channels, a change in the insulator's conduction edge over the channel's valence edge was 0.68 eV off (root mean square), where 0.5 was allowed and predicting no change gives 0.70. A change of insulator was 0.69 eV off for electrons, against 0.64, and 0.87 for holes, against 0.92. Without silica, both were about twice as far off as predicting no change. Against internal photoemission, the conduction edges of insulators other than silica lay 0.5 eV too low on silicon, on average, and 0.5 eV too high on germanium. Barriers for holes were 0.7 eV too high on average, and Al₂O₃'s and HfO₂'s on silicon 0.9 to 2.3 eV too high. Nine of the alloy channels weren't compared, SiGe among them. The channel's gap, which the barrier for electrons subtracts, is unchecked, as are the density, the permittivity and the bonds.", "properties": {}}, "known_limit": "Where our DFT code holds a lanthanide's 4f shell in the core, it uses pslibrary's PAW files with an added f projector. That projector was set by agreement with VASP, so a repeat in VASP isn't wholly independent.", "caveats": ["The potential feels no long-range field, and it sets where the ions near the interface end up, and so the interface's dipole. Melting eight pairs again in r²SCAN moved their mean barriers by up to 0.7 eV, and the standard errors leave that out.", "A stack has a gap if r²SCAN gives it over 0.3 eV at its one k-point. The others are averaged in, and the mean is unsound if they are the majority.", "The learned potential treated Dy as Y. DFT has Dy with its 4f shell in the core, so the edges leave out any 4f levels.", "By our own rule, a cell is partly crystallised if its cations' strongest Bragg peak is over half a perfect crystal's. Glassy ones have 0.15 to 0.4 of it, and some lie between.", "The hybrid's gaps of these glasses can miss those of real films by about 2 eV either way. Silica's is 9.9 eV against a measured 8.9 (Afanas'ev and Stesmans, 2000)."], "this_stack": {"electron_barrier_ev": 2.503, "hole_barrier_ev": 2.289, "r2scan_gap_at_one_k_point_ev": 1.773}, "mean_of_all_stacks": {"electron_barrier_ev": 2.626, "hole_barrier_ev": 2.166, "percent_with_a_gap": 100.0}, "partly_crystallised": false, "strongest_bragg_peak_of_the_cations": 0.223, "mean_atom_of_the_channel_faces": {"bonds_to_insulator_anions": 2.188, "bonds_to_insulator_cations": 0.062, "bonds_along_the_face": 0.0, "share_with_under_four_bonds": 0.0}, "largest_force_left_ev_angstrom": 0.112, "quench_ps": 13.8, "structure_from_learned_potential": {"lattice_angstrom": [[11.81, 0.0, 0.0], [0.0, 11.81, 0.0], [0.0, 0.0, 33.578]], "sites_fractional": [["In", 0.0289, 0.9972, 0.4434], ["In", 0.214, 0.2381, 0.4348], ["In", 0.0202, 0.5212, 0.4439], ["In", 0.2695, 0.7484, 0.4338], ["In", 0.4847, 0.964, 0.4331], ["In", 0.7744, 0.2726, 0.448], ["In", 0.5216, 0.5342, 0.437], ["In", 0.7521, 0.7447, 0.4574], ["P", 0.1182, 0.3855, 0.3951], ["P", 0.3722, 0.1257, 0.3982], ["P", 0.1349, 0.8773, 0.3936], ["P", 0.3865, 0.6285, 0.3884], ["P", 0.631, 0.3765, 0.4009], ["P", 0.8798, 0.1221, 0.4041], ["P", 0.639, 0.8647, 0.3966], ["P", 0.8759, 0.6365, 0.4011], ["In", 0.9942, 0.2474, 0.3533], ["In", 0.2527, 0.0046, 0.3504], ["In", 0.9989, 0.7514, 0.3533], ["In", 0.2525, 0.5013, 0.3506], ["In", 0.503, 0.2538, 0.3543], ["In", 0.7531, 0.0027, 0.3543], ["In", 0.5106, 0.7588, 0.3491], ["In", 0.7557, 0.5059, 0.3551], ["P", 0.125, 0.125, 0.3077], ["P", 0.375, 0.375, 0.3077], ["P", 0.125, 0.625, 0.3077], ["P", 0.375, 0.875, 0.3077], ["P", 0.625, 0.125, 0.3077], ["P", 0.875, 0.375, 0.3077], ["P", 0.625, 0.625, 0.3077], ["P", 0.875, 0.875, 0.3077], ["In", 0.0, 0.0, 0.2638], ["In", 0.25, 0.25, 0.2638], ["In", 0.0, 0.5, 0.2638], ["In", 0.25, 0.75, 0.2638], ["In", 0.5, 0.0, 0.2638], ["In", 0.75, 0.25, 0.2638], ["In", 0.5, 0.5, 0.2638], ["In", 0.75, 0.75, 0.2638], ["P", 0.125, 0.375, 0.2198], ["P", 0.375, 0.125, 0.2198], ["P", 0.125, 0.875, 0.2198], ["P", 0.375, 0.625, 0.2198], ["P", 0.625, 0.375, 0.2198], ["P", 0.875, 0.125, 0.2198], ["P", 0.625, 0.875, 0.2198], ["P", 0.875, 0.625, 0.2198], ["In", 0.0, 0.25, 0.1759], ["In", 0.25, 0.0, 0.1759], ["In", 0.0, 0.75, 0.1759], ["In", 0.25, 0.5, 0.1759], ["In", 0.5, 0.25, 0.1759], ["In", 0.75, 0.0, 0.1759], ["In", 0.5, 0.75, 0.1759], ["In", 0.75, 0.5, 0.1759], ["P", 0.125, 0.125, 0.1319], ["P", 0.375, 0.375, 0.1319], ["P", 0.125, 0.625, 0.1319], ["P", 0.375, 0.875, 0.1319], ["P", 0.625, 0.125, 0.1319], ["P", 0.875, 0.375, 0.1319], ["P", 0.625, 0.625, 0.1319], ["P", 0.875, 0.875, 0.1319], ["In", 0.0043, 0.9987, 0.0884], ["In", 0.2447, 0.2573, 0.0855], ["In", 0.0069, 0.4966, 0.0856], ["In", 0.253, 0.7499, 0.0879], ["In", 0.5011, 0.9998, 0.0901], ["In", 0.7527, 0.2455, 0.0875], ["In", 0.5016, 0.4954, 0.0878], ["In", 0.757, 0.7419, 0.089], ["P", 0.1357, 0.3872, 0.0376], ["P", 0.3674, 0.112, 0.0474], ["P", 0.1265, 0.8736, 0.042], ["P", 0.3875, 0.6325, 0.0452], ["P", 0.6168, 0.3585, 0.0419], ["P", 0.8883, 0.1284, 0.0434], ["P", 0.6398, 0.8828, 0.0486], ["P", 0.8705, 0.6141, 0.0422], ["In", 0.0008, 0.2486, 0.9924], ["In", 0.229, 0.0161, 0.9987], ["In", 0.0053, 0.7391, 0.0015], ["In", 0.2628, 0.5288, 0.9951], ["In", 0.49, 0.2205, 0.0016], ["In", 0.7885, 0.9744, 0.0066], ["In", 0.5247, 0.7575, 0.007], ["In", 0.7609, 0.4658, 0.0014], ["Dy", 0.0934, 0.6231, 0.9105], ["Dy", 0.6223, 0.4738, 0.8254], ["O", 0.9065, 0.5586, 0.6622], ["O", 0.4585, 0.2138, 0.747], ["O", 0.8873, 0.3689, 0.9768], ["O", 0.7319, 0.942, 0.7454], ["O", 0.7403, 0.8818, 0.6356], ["Dy", 0.8758, 0.0388, 0.79], ["Dy", 0.1233, 0.0578, 0.5347], ["O", 0.2968, 0.46, 0.5436], ["Dy", 0.8928, 0.9498, 0.6041], ["Dy", 0.5592, 0.7282, 0.7413], ["O", 0.9705, 0.7667, 0.6052], ["O", 0.2492, 0.4364, 0.8301], ["Dy", 0.8496, 0.5026, 0.517], ["O", 0.8623, 0.1816, 0.8366], ["Si", 0.0823, 0.8595, 0.8737], ["Dy", 0.8996, 0.2218, 0.59], ["O", 0.9131, 0.5705, 0.9091], ["O", 0.1665, 0.7441, 0.5648], ["O", 0.1486, 0.5086, 0.6014], ["O", 0.4672, 0.7013, 0.5669], ["Dy", 0.234, 0.2377, 0.935], ["O", 0.1337, 0.6165, 0.7779], ["Dy", 0.3049, 0.6128, 0.5807], ["O", 0.3795, 0.5183, 0.473], ["Dy", 0.1083, 0.401, 0.5517], ["Dy", 0.577, 0.789, 0.6163], ["O", 0.8293, 0.5398, 0.7936], ["Dy", 0.3124, 0.8642, 0.7707], ["O", 0.6916, 0.4171, 0.6742], ["O", 0.7485, 0.8077, 0.8844], ["O", 0.3228, 0.9198, 0.7043], ["Dy", 0.5357, 0.5418, 0.6665], ["Dy", 0.0847, 0.4869, 0.6586], ["O", 0.5331, 0.062, 0.4803], ["Si", 0.4215, 0.9852, 0.6782], ["O", 0.7635, 0.3958, 0.8598], ["O", 0.4985, 0.1354, 0.8226], ["O", 0.8779, 0.8452, 0.9766], ["O", 0.0398, 0.5208, 0.5086], ["Dy", 0.5568, 0.0558, 0.7662], ["O", 0.1743, 0.8071, 0.6423], ["O", 0.016, 0.2318, 0.9234], ["O", 0.7771, 0.0436, 0.9467], ["O", 0.4127, 0.2783, 0.9502], ["Dy", 0.0326, 0.1629, 0.8615], ["O", 0.539, 0.9957, 0.702], ["Dy", 0.7761, 0.0233, 0.6874], ["O", 0.148, 0.8011, 0.7328], ["O", 0.6682, 0.2288, 0.9172], ["O", 0.0488, 0.8247, 0.9194], ["O", 0.4926, 0.889, 0.7836], ["O", 0.2843, 0.0546, 0.9402], ["O", 0.0648, 0.2164, 0.5605], ["Dy", 0.7919, 0.4866, 0.6145], ["Dy", 0.4292, 0.0368, 0.5912], ["O", 0.97, 0.6545, 0.7326], ["O", 0.4387, 0.3909, 0.6902], ["O", 0.8951, 0.8392, 0.7837], ["Dy", 0.571, 0.3535, 0.7344], ["Si", 0.169, 0.1268, 0.7672], ["O", 0.8685, 0.6816, 0.5006], ["O", 0.7222, 0.2312, 0.5057], ["O", 0.9123, 0.3729, 0.7391], ["Dy", 0.9579, 0.6681, 0.8016], ["O", 0.1745, 0.6046, 0.6985], ["O", 0.6889, 0.6358, 0.6327], ["O", 0.8768, 0.3193, 0.6534], ["O", 0.83, 0.0661, 0.561], ["O", 0.6855, 0.8687, 0.4959], ["O", 0.2763, 0.3102, 0.4885], ["O", 0.2156, 0.8913, 0.8649], ["Si", 0.1025, 0.8115, 0.6007], ["O", 0.2112, 0.2481, 0.8676], ["O", 0.9232, 0.4118, 0.5728], ["Dy", 0.984, 0.2361, 0.702], ["Dy", 0.8718, 0.3537, 0.8036], ["Dy", 0.6143, 0.8852, 0.8425], ["O", 0.4349, 0.8399, 0.8775], ["Dy", 0.4391, 0.9726, 0.9281], ["O", 0.3049, 0.0664, 0.5458], ["O", 0.4604, 0.4433, 0.7865], ["O", 0.6118, 0.6901, 0.9588], ["O", 0.3937, 0.8381, 0.4669], ["Dy", 0.4098, 0.1677, 0.5061], ["O", 0.8829, 0.1083, 0.7324], ["O", 0.0287, 0.3626, 0.8463], ["O", 0.1378, 0.1172, 0.4701], ["O", 0.6826, 0.3185, 0.7893], ["O", 0.3942, 0.5175, 0.9515], ["O", 0.6076, 0.6471, 0.473], ["O", 0.4343, 0.9032, 0.6382], ["Dy", 0.0439, 0.7295, 0.5105], ["Dy", 0.8164, 0.5278, 0.7249], ["O", 0.1256, 0.6317, 0.974], ["O", 0.5647, 0.0821, 0.9685], ["O", 0.4187, 0.8281, 0.9639], ["Si", 0.739, 0.2936, 0.6583], ["O", 0.9987, 0.9682, 0.8648], ["O", 0.7627, 0.7334, 0.7232], ["O", 0.1576, 0.4418, 0.9044], ["Dy", 0.624, 0.32, 0.5495], ["O", 0.2518, 0.0289, 0.7832], ["Dy", 0.3869, 0.275, 0.8103], ["O", 0.2747, 0.6925, 0.8958], ["O", 0.9067, 0.1003, 0.6419], ["O", 0.5717, 0.5793, 0.8819], ["Dy", 0.1094, 0.9355, 0.6895], ["O", 0.1317, 0.6705, 0.4592], ["O", 0.3207, 0.7333, 0.8204], ["O", 0.0843, 0.9465, 0.5897], ["O", 0.1425, 0.3252, 0.6805], ["O", 0.7038, 0.4828, 0.5564], ["O", 0.6854, 0.7668, 0.7941], ["O", 0.3733, 0.1049, 0.6593], ["O", 0.5168, 0.7257, 0.6794], ["O", 0.6928, 0.1981, 0.6874], ["O", 0.0354, 0.9156, 0.4987], ["O", 0.705, 0.4652, 0.9424], ["Dy", 0.73, 0.6346, 0.9133], ["Si", 0.1062, 0.668, 0.7337], ["Dy", 0.5381, 0.3952, 0.9201], ["Dy", 0.3216, 0.7292, 0.6795], ["O", 0.0551, 0.1298, 0.7949], ["O", 0.8764, 0.408, 0.4632], ["Dy", 0.4484, 0.6698, 0.9238], ["Si", 0.7743, 0.8194, 0.7614], ["O", 0.5298, 0.1564, 0.5577], ["O", 0.0548, 0.7405, 0.851], ["O", 0.6161, 0.548, 0.7319], ["Dy", 0.3153, 0.2567, 0.7007], ["Dy", 0.6709, 0.0345, 0.5256], ["Si", 0.3577, 0.4172, 0.5033], ["Dy", 0.8495, 0.7387, 0.6618], ["Si", 0.1616, 0.3803, 0.8609], ["O", 0.1312, 0.1026, 0.7199], ["O", 0.6986, 0.0283, 0.8158], ["Si", 0.3099, 0.7883, 0.864], ["O", 0.556, 0.9208, 0.5643], ["O", 0.3712, 0.5963, 0.639], ["O", 0.4746, 0.3483, 0.5127], ["Si", 0.657, 0.1, 0.9325], ["O", 0.6048, 0.0229, 0.8959], ["O", 0.1562, 0.1725, 0.9894], ["O", 0.2366, 0.2475, 0.7654], ["Dy", 0.3139, 0.5653, 0.7892], ["Dy", 0.5233, 0.781, 0.5125], ["O", 0.3744, 0.6911, 0.7435], ["Dy", 0.8795, 0.3855, 0.9111], ["O", 0.9377, 0.8956, 0.6785], ["Dy", 0.6594, 0.2016, 0.8473], ["Dy", 0.8717, 0.9054, 0.915], ["O", 0.7087, 0.291, 0.6103], ["O", 0.5231, 0.3448, 0.859]]}, "structure_after_r2scan": {"lattice_angstrom": [[11.81, 0.0, 0.0], [0.0, 11.81, 0.0], [0.0, 0.0, 33.578]], "sites_fractional": [["In", 0.0284, 0.9961, 0.4426], ["In", 0.2097, 0.2346, 0.4344], ["In", 0.0118, 0.5184, 0.4444], ["In", 0.2631, 0.744, 0.4336], ["In", 0.4764, 0.9625, 0.4342], ["In", 0.7684, 0.269, 0.4481], ["In", 0.5153, 0.5322, 0.4374], ["In", 0.7408, 0.7466, 0.4573], ["P", 0.114, 0.3844, 0.3954], ["P", 0.3687, 0.1247, 0.3977], ["P", 0.1325, 0.8751, 0.393], ["P", 0.3834, 0.6267, 0.3884], ["P", 0.6264, 0.3751, 0.4012], ["P", 0.8775, 0.1208, 0.4041], ["P", 0.634, 0.8662, 0.3975], ["P", 0.8706, 0.6364, 0.4014], ["In", 0.9924, 0.2461, 0.3533], ["In", 0.2513, 0.0029, 0.3502], ["In", 0.9958, 0.7482, 0.3534], ["In", 0.2501, 0.4986, 0.3509], ["In", 0.5011, 0.2521, 0.3543], ["In", 0.7509, 0.001, 0.3544], ["In", 0.509, 0.7575, 0.3495], ["In", 0.7536, 0.5041, 0.3555], ["P", 0.125, 0.125, 0.3077], ["P", 0.375, 0.375, 0.3077], ["P", 0.125, 0.625, 0.3077], ["P", 0.375, 0.875, 0.3077], ["P", 0.625, 0.125, 0.3077], ["P", 0.875, 0.375, 0.3077], ["P", 0.625, 0.625, 0.3077], ["P", 0.875, 0.875, 0.3077], ["In", 0.0, 0.0, 0.2638], ["In", 0.25, 0.25, 0.2638], ["In", 0.0, 0.5, 0.2638], ["In", 0.25, 0.75, 0.2638], ["In", 0.5, 0.0, 0.2638], ["In", 0.75, 0.25, 0.2638], ["In", 0.5, 0.5, 0.2638], ["In", 0.75, 0.75, 0.2638], ["P", 0.125, 0.375, 0.2198], ["P", 0.375, 0.125, 0.2198], ["P", 0.125, 0.875, 0.2198], ["P", 0.375, 0.625, 0.2198], ["P", 0.625, 0.375, 0.2198], ["P", 0.875, 0.125, 0.2198], ["P", 0.625, 0.875, 0.2198], ["P", 0.875, 0.625, 0.2198], ["In", 0.0, 0.25, 0.1759], ["In", 0.25, 0.0, 0.1759], ["In", 0.0, 0.75, 0.1759], ["In", 0.25, 0.5, 0.1759], ["In", 0.5, 0.25, 0.1759], ["In", 0.75, 0.0, 0.1759], ["In", 0.5, 0.75, 0.1759], ["In", 0.75, 0.5, 0.1759], ["P", 0.125, 0.125, 0.1319], ["P", 0.375, 0.375, 0.1319], ["P", 0.125, 0.625, 0.1319], ["P", 0.375, 0.875, 0.1319], ["P", 0.625, 0.125, 0.1319], ["P", 0.875, 0.375, 0.1319], ["P", 0.625, 0.625, 0.1319], ["P", 0.875, 0.875, 0.1319], ["In", 0.0037, 0.9985, 0.0878], ["In", 0.2426, 0.259, 0.0858], ["In", 0.0054, 0.4963, 0.0847], ["In", 0.253, 0.7493, 0.0875], ["In", 0.5001, 0.9995, 0.0896], ["In", 0.7507, 0.2469, 0.0871], ["In", 0.5005, 0.4952, 0.0874], ["In", 0.7563, 0.742, 0.0886], ["P", 0.1278, 0.3791, 0.0369], ["P", 0.3618, 0.1113, 0.0475], ["P", 0.1237, 0.871, 0.0409], ["P", 0.3819, 0.6272, 0.0445], ["P", 0.613, 0.3563, 0.0407], ["P", 0.8837, 0.1262, 0.0424], ["P", 0.6343, 0.8783, 0.0476], ["P", 0.8671, 0.6133, 0.0413], ["In", 0.9872, 0.2409, 0.9881], ["In", 0.2219, 0.0189, 0.9987], ["In", 0.0019, 0.7367, 0.9996], ["In", 0.2526, 0.5208, 0.9956], ["In", 0.4867, 0.2144, 0.0009], ["In", 0.7837, 0.9704, 0.0063], ["In", 0.5234, 0.7467, 0.006], ["In", 0.7564, 0.4647, 0.9995], ["Dy", 0.08, 0.6056, 0.9099], ["Dy", 0.6043, 0.4592, 0.8232], ["O", 0.885, 0.5528, 0.662], ["O", 0.4381, 0.2004, 0.7472], ["O", 0.8888, 0.3769, 0.9753], ["O", 0.7111, 0.9245, 0.746], ["O", 0.718, 0.8758, 0.6363], ["Dy", 0.8539, 0.0238, 0.7902], ["Dy", 0.1088, 0.0542, 0.5356], ["O", 0.2778, 0.4618, 0.5426], ["Dy", 0.8729, 0.9476, 0.6073], ["Dy", 0.5379, 0.7146, 0.743], ["O", 0.9503, 0.7634, 0.608], ["O", 0.2264, 0.4194, 0.8289], ["Dy", 0.8352, 0.5051, 0.5165], ["O", 0.8394, 0.1652, 0.8369], ["Si", 0.0668, 0.842, 0.873], ["Dy", 0.8845, 0.2181, 0.5907], ["O", 0.8991, 0.5572, 0.9049], ["O", 0.1448, 0.7382, 0.5658], ["O", 0.1334, 0.4978, 0.6032], ["O", 0.4473, 0.697, 0.5671], ["Dy", 0.2356, 0.2305, 0.9328], ["O", 0.1175, 0.601, 0.7771], ["Dy", 0.2849, 0.6094, 0.5818], ["O", 0.3734, 0.5177, 0.4735], ["Dy", 0.0909, 0.3989, 0.5519], ["Dy", 0.5549, 0.78, 0.6169], ["O", 0.8096, 0.5222, 0.7927], ["Dy", 0.292, 0.8507, 0.7722], ["O", 0.6719, 0.4113, 0.6733], ["O", 0.7316, 0.7961, 0.8842], ["O", 0.3134, 0.9103, 0.7071], ["Dy", 0.5158, 0.5342, 0.6679], ["Dy", 0.0597, 0.4722, 0.659], ["O", 0.5155, 0.0597, 0.4823], ["Si", 0.4073, 0.9765, 0.6792], ["O", 0.7417, 0.3808, 0.8583], ["O", 0.4764, 0.1198, 0.8227], ["O", 0.8716, 0.8418, 0.9764], ["O", 0.0261, 0.5217, 0.5092], ["Dy", 0.538, 0.0427, 0.7671], ["O", 0.1564, 0.8044, 0.6427], ["O", 0.9805, 0.215, 0.9219], ["O", 0.7655, 0.0336, 0.946], ["O", 0.4096, 0.2677, 0.9489], ["Dy", 0.0098, 0.147, 0.862], ["O", 0.5293, 0.9912, 0.7005], ["Dy", 0.7433, 0.0143, 0.6889], ["O", 0.1321, 0.786, 0.732], ["O", 0.6551, 0.2182, 0.9165], ["O", 0.0332, 0.8074, 0.9186], ["O", 0.4725, 0.8765, 0.7832], ["O", 0.2794, 0.0469, 0.9397], ["O", 0.0476, 0.213, 0.5601], ["Dy", 0.7725, 0.482, 0.6139], ["Dy", 0.4147, 0.0329, 0.5927], ["O", 0.9522, 0.6406, 0.7332], ["O", 0.418, 0.3795, 0.6901], ["O", 0.8757, 0.8223, 0.7844], ["Dy", 0.552, 0.3384, 0.7333], ["Si", 0.142, 0.114, 0.7669], ["O", 0.8574, 0.6838, 0.5001], ["O", 0.7097, 0.2239, 0.5047], ["O", 0.8879, 0.3588, 0.7372], ["Dy", 0.9401, 0.6503, 0.8015], ["O", 0.154, 0.5918, 0.6968], ["O", 0.6679, 0.6296, 0.6329], ["O", 0.8585, 0.3165, 0.6525], ["O", 0.8108, 0.0641, 0.5637], ["O", 0.6698, 0.866, 0.4969], ["O", 0.2665, 0.3112, 0.4873], ["O", 0.2008, 0.8739, 0.8646], ["Si", 0.0814, 0.8072, 0.6017], ["O", 0.1892, 0.231, 0.867], ["O", 0.9071, 0.4095, 0.5724], ["Dy", 0.9579, 0.219, 0.7006], ["Dy", 0.8514, 0.3348, 0.8018], ["Dy", 0.5969, 0.8713, 0.8429], ["O", 0.4212, 0.8257, 0.8774], ["Dy", 0.43, 0.9586, 0.9279], ["O", 0.2888, 0.0651, 0.5483], ["O", 0.4406, 0.4268, 0.7854], ["O", 0.605, 0.6709, 0.9582], ["O", 0.3864, 0.8339, 0.467], ["Dy", 0.3925, 0.1659, 0.5081], ["O", 0.8489, 0.1007, 0.7339], ["O", 0.0063, 0.3477, 0.8467], ["O", 0.1372, 0.1133, 0.4708], ["O", 0.6621, 0.3005, 0.7885], ["O", 0.3801, 0.5036, 0.9513], ["O", 0.6013, 0.6436, 0.4736], ["O", 0.4159, 0.8948, 0.6392], ["Dy", 0.0331, 0.7287, 0.5094], ["Dy", 0.7961, 0.5159, 0.7244], ["O", 0.1149, 0.6214, 0.9727], ["O", 0.5533, 0.0711, 0.9678], ["O", 0.4146, 0.8131, 0.9629], ["Si", 0.7207, 0.2891, 0.6572], ["O", 0.9835, 0.9512, 0.864], ["O", 0.7434, 0.7172, 0.7241], ["O", 0.1422, 0.4231, 0.9041], ["Dy", 0.6132, 0.3139, 0.5481], ["O", 0.2157, 0.0097, 0.7834], ["Dy", 0.3677, 0.2609, 0.809], ["O", 0.2624, 0.6763, 0.8963], ["O", 0.8871, 0.0982, 0.6444], ["O", 0.5578, 0.5632, 0.8811], ["Dy", 0.0864, 0.9221, 0.6911], ["O", 0.1233, 0.6684, 0.4588], ["O", 0.308, 0.7165, 0.821], ["O", 0.0626, 0.9415, 0.5894], ["O", 0.1192, 0.3103, 0.6806], ["O", 0.6889, 0.4789, 0.555], ["O", 0.6656, 0.7515, 0.7952], ["O", 0.3566, 0.0956, 0.6606], ["O", 0.4985, 0.7183, 0.6813], ["O", 0.6721, 0.1936, 0.6857], ["O", 0.0269, 0.914, 0.4976], ["O", 0.6978, 0.451, 0.9406], ["Dy", 0.7174, 0.6195, 0.9103], ["Si", 0.0888, 0.653, 0.7332], ["Dy", 0.5318, 0.3831, 0.9181], ["Dy", 0.3027, 0.7221, 0.6807], ["O", 0.0272, 0.1264, 0.7938], ["O", 0.8659, 0.4065, 0.4639], ["Dy", 0.4372, 0.6545, 0.9242], ["Si", 0.7547, 0.8027, 0.7623], ["O", 0.5147, 0.1521, 0.5586], ["O", 0.0412, 0.7234, 0.8501], ["O", 0.5944, 0.5346, 0.7328], ["Dy", 0.2939, 0.245, 0.7007], ["Dy", 0.6532, 0.0292, 0.5273], ["Si", 0.3454, 0.4179, 0.5038], ["Dy", 0.8262, 0.732, 0.6623], ["Si", 0.1403, 0.3631, 0.8603], ["O", 0.1024, 0.0893, 0.7199], ["O", 0.6769, 0.0151, 0.8151], ["Si", 0.2965, 0.7722, 0.8645], ["O", 0.5385, 0.9152, 0.5651], ["O", 0.3572, 0.5933, 0.6391], ["O", 0.4589, 0.3463, 0.5157], ["Si", 0.6452, 0.0892, 0.9318], ["O", 0.5937, 0.0123, 0.8951], ["O", 0.1452, 0.1705, 0.9839], ["O", 0.2173, 0.2296, 0.7646], ["Dy", 0.296, 0.5509, 0.7897], ["Dy", 0.5102, 0.7742, 0.5129], ["O", 0.3534, 0.6769, 0.7435], ["Dy", 0.8622, 0.3719, 0.909], ["O", 0.9138, 0.8905, 0.68], ["Dy", 0.6401, 0.1881, 0.8468], ["Dy", 0.8567, 0.8934, 0.9143], ["O", 0.6929, 0.2881, 0.609], ["O", 0.5051, 0.3305, 0.8576]]}, "definitions": "The barrier for holes is the channel's valence edge less the insulator's, and that for electrons is the insulator's conduction edge less the channel's. By our own rule, the glass's valence edge passes over one filled level for every 20 anions, which in oxides usually puts it 0.2 to 0.7 eV under the highest, and with nitrogen can put it further. Its conduction edge passes over up to as many empty levels that are spread over fewer than ten atoms.", "run_times": ["r²SCAN and HSE06 on the channel's crystal in our DFT code (8 atoms): 28 s on 16 vCPUs (AMD EPYC).", "melt, quench and vibrations of the glass with PET-MAD, 6 runs (104 atoms): 2,718 to 3,386 s each on 4 vCPUs (AMD EPYC).", "r²SCAN relaxation of the glass in our DFT code, 6 runs (104 atoms): 102 to 587 s each on 16 vCPUs (AMD EPYC, Intel Xeon).", "levels of the glass in our DFT code, once with HSE06 and twice with dielectric-dependent PBE0, 6 runs (104 atoms): 257 to 673 s each on 16 vCPUs (AMD EPYC, Intel Xeon).", "melt and quench of the insulator on the channel with PET-MAD, 10 runs (243 atoms): 909 to 1,371 s each on 16 vCPUs (AMD EPYC, Intel Xeon).", "r²SCAN relaxation of the stack in our DFT code, 10 runs (243 atoms): 251 to 944 s each on 16 vCPUs (AMD EPYC, Intel Xeon)."]}